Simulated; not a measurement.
{"material": "amorphous Si₅₂B₃₆Sr₁₂ oxide", "family": "silicate glasses and oxynitrides", "design": {"base": "Si", "second": "B", "second_percent": 36, "third": "Sr", "third_percent": 12, "fourth": null, "fourth_percent": 0, "nitrogen": 0}, "nominal_atomic_percent": {"B": 13.33, "O": 62.96, "Si": 19.26, "Sr": 4.44}, "method": "One cell of this glass, which learned potentials quenched from the melt and DFT then relaxed. One cell's values scatter about the glass's. Springs kept the hot anions from pairing. So fast a quench leaves more disorder than a real glass has, and the composition may really crystallise or unmix. VASP then calculated the cells in r²SCAN+rVV10 at one k-point, without spin. A cell counts as relaxed if no force is over 0.15 eV/Å. A learned potential proposes how the ions follow a strain or a field, and directions in which it slides are pinned. That can leave one cell's modulus a fifth too high. The moduli are Voigt's averages, an upper bound. Neighbours are counted within 1.32 times the cation's usual distance to its three nearest anions, and their means are over the cations. The mean bond length averages each kind of bond's median. The formation energy is from the elements' crystals and molecules, whose runs had their own cutoff and k-meshes, with no correction. The electrons' responses are plain r²SCAN's. The spectrum is of independent electrons on a finer mesh, with the empty bands raised by HSE06's shift. Tauc's line is fitted where α is 30,000 to 200,000 per cm, and no gap is given where it ends well below the cells' lowest transitions. The index is at 633 nm, from ε∞ in a finite field, with that spectrum's dispersion.", "check_against_measurements": {"summary": "Against measurements on dense films and bulk glasses of oxides and oxynitrides, this method's mean error, and its root-mean-square error in a change, were: density 1% low and 5% (45 cases); Young's modulus 18% low and 21% (29 cases); index 1% high and 3% (34 cases); dielectric constant κ 3% low and 37% (76 cases); Tauc gap 13% low and 23% (31 cases, and 1 with no value). Over amorphous materials of all sorts, they were 1% high and 2% for 50 bond lengths, and 1% high and 13% for 53 coordination numbers. No formation energy or thermal conductivity was compared.", "properties": {"density": {"bar": "met", "least_change_taken_as_resolved": "12%"}, "Young's modulus": {"bar": "missed, with an error in a change of 21% (23% among films), against a bar of 11% and 64% for predicting no change", "least_change_taken_as_resolved": "26%"}, "refractive index": {"bar": "missed, with an error in a change of 4.1% among films, against a bar of 3.5% and 19% for predicting no change", "least_change_taken_as_resolved": "7%"}, "dielectric constant κ": {"bar": "missed, with an error in a change of 37% (45% among films), against a bar of 15% and 90% for predicting no change", "least_change_taken_as_resolved": "57%"}, "Tauc gap": {"bar": "missed, with an error in a change of 23%, against a bar of 9% and 39% for predicting no change", "least_change_taken_as_resolved": "26%"}, "mean bond length": {"bar": "missed, with an error in a change of 2.7% among films, against a bar of 2% and 22% for predicting no change", "least_change_taken_as_resolved": "4%"}, "mean coordination number": {"bar": "missed, with an error in a change of 13% (15% among films), against a bar of 10% and 69% for predicting no change", "least_change_taken_as_resolved": "17%"}}}, "atoms_in_the_cell": {"B": 14, "O": 63, "Si": 19, "Sr": 4}, "density_g_per_cm3": 2.344, "youngs_modulus_gpa": 37.089, "mean_coordination": 3.784, "mean_bond_length_angstrom": 1.692, "formation_energy_ev_per_atom": -2.841, "bulk_modulus_gpa": 19.767, "shear_modulus_gpa": 15.619, "failures": [], "structure_from_the_learned_potential": {"cubic_cell_side_angstrom": 11.353, "positions_angstrom": {"B": [[3.036, 6.35, 6.985], [8.345, 9.23, 1.847], [5.985, 1.218, 11.331], [4.718, 3.843, 9.332], [8.347, 7.798, 11.231], [9.707, 9.162, 10.011], [3.407, 2.364, 5.829], [10.341, 5.188, 3.419], [0.181, 1.002, 4.305], [2.058, 6.645, 11.281], [4.316, 5.166, 5.326], [3.684, 0.166, 0.421], [6.93, 4.086, 8.17], [6.891, 0.888, 9.01]], "O": [[5.417, 4.4, 5.151], [10.724, 9.622, 5.214], [5.678, 8.699, 4.397], [10.008, 6.006, 9.19], [7.837, 6.705, 5.575], [11.044, 0.399, 0.821], [2.743, 7.649, 6.858], [0.984, 6.217, 10.506], [4.319, 3.77, 2.218], [8.064, 9.837, 5.064], [3.765, 10.257, 11.228], [9.243, 10.239, 1.945], [4.218, 5.918, 6.43], [1.263, 10.379, 10.534], [7.111, 9.312, 2.401], [2.248, 5.471, 7.671], [0.084, 5.127, 4.268], [1.255, 9.865, 7.042], [1.111, 1.721, 10.376], [10.767, 0.479, 3.296], [2.788, 5.811, 0.648], [5.605, 3.784, 8.267], [2.002, 9.221, 4.599], [7.994, 6.519, 10.842], [3.495, 2.439, 4.465], [3.333, 5.099, 4.36], [0.811, 3.494, 8.529], [7.487, 4.042, 6.916], [3.379, 3.479, 9.026], [0.579, 7.657, 8.307], [0.957, 0.306, 5.149], [2.438, 0.653, 0.859], [0.56, 9.566, 2.104], [7.732, 4.425, 9.241], [8.215, 0.705, 9.322], [9.319, 11.104, 6.986], [2.309, 8.038, 0.039], [8.596, 8.034, 1.181], [10.291, 3.169, 10.505], [0.137, 2.378, 4.482], [6.565, 0.945, 7.688], [4.694, 1.037, 0.558], [10.418, 4.033, 2.599], [7.623, 6.735, 8.233], [5.721, 10.974, 5.623], [4.983, 4.185, 10.572], [7.776, 4.378, 4.329], [6.846, 6.664, 3.127], [4.262, 1.583, 6.54], [5.924, 1.015, 9.94], [9.39, 6.13, 3.429], [10.624, 8.23, 10.445], [10.086, 10.269, 9.355], [9.174, 8.461, 7.001], [6.613, 2.108, 5.349], [4.825, 7.832, 2.028], [7.012, 1.614, 0.665], [1.803, 3.585, 2.803], [10.638, 1.366, 8.527], [2.498, 3.149, 6.486], [2.816, 8.996, 9.017], [6.557, 8.676, 6.822], [8.397, 8.849, 10.312]], "Si": [[5.78, 1.071, 6.304], [6.827, 3.699, 5.472], [9.54, 0.2, 8.524], [1.074, 0.405, 11.321], [9.37, 9.78, 6.049], [0.397, 3.65, 3.575], [2.248, 3.863, 7.919], [10.82, 10.663, 2.114], [2.55, 9.398, 10.545], [6.491, 9.585, 5.466], [3.351, 3.707, 3.447], [7.789, 7.622, 6.922], [1.815, 8.573, 7.806], [11.28, 2.514, 9.487], [7.932, 5.999, 4.137], [11.243, 6.99, 9.593], [6.072, 8.157, 2.929], [0.969, 10.029, 5.428], [8.403, 5.891, 9.371]], "Sr": [[2.406, 8.119, 2.675], [2.881, 3.313, 0.261], [5.331, 5.613, 1.076], [9.192, 2.231, 0.958]]}}, "structure_relaxed_by_dft": {"cubic_cell_side_angstrom": 11.313, "positions_angstrom": {"B": [[3.059, 6.35, 6.935], [8.301, 9.167, 1.85], [5.931, 1.309, 11.293], [4.71, 3.825, 9.265], [8.345, 7.708, 11.208], [9.683, 9.102, 9.992], [3.368, 2.352, 5.771], [10.328, 5.237, 3.437], [0.17, 1.01, 4.283], [2.073, 6.608, 11.241], [4.341, 5.149, 5.277], [3.651, 0.198, 0.465], [6.943, 4.027, 8.118], [6.83, 0.895, 8.982]], "O": [[5.427, 4.358, 5.126], [10.684, 9.589, 5.228], [5.636, 8.62, 4.41], [10.012, 5.965, 9.106], [7.765, 6.65, 5.583], [10.97, 0.424, 0.816], [2.789, 7.66, 6.85], [1.023, 6.17, 10.438], [4.327, 3.745, 2.163], [8.018, 9.757, 5.071], [3.74, 10.239, 11.254], [9.193, 10.184, 1.93], [4.235, 5.921, 6.367], [1.253, 10.354, 10.508], [7.065, 9.257, 2.405], [2.258, 5.462, 7.597], [0.119, 5.139, 4.28], [1.279, 9.874, 7.032], [1.092, 1.726, 10.327], [10.699, 0.471, 3.295], [2.805, 5.782, 0.657], [5.606, 3.774, 8.204], [1.986, 9.187, 4.581], [8.036, 6.414, 10.822], [3.452, 2.428, 4.404], [3.358, 5.082, 4.306], [0.786, 3.501, 8.487], [7.507, 3.972, 6.868], [3.366, 3.479, 8.952], [0.608, 7.654, 8.266], [0.947, 0.324, 5.136], [2.395, 0.683, 0.886], [0.559, 9.552, 2.067], [7.755, 4.333, 9.195], [8.136, 0.647, 9.32], [9.263, 11.044, 6.993], [2.29, 8.007, 0.05], [8.556, 7.962, 1.2], [10.263, 3.221, 10.514], [0.133, 2.392, 4.424], [6.533, 0.962, 7.654], [4.652, 1.084, 0.579], [10.39, 4.096, 2.58], [7.586, 6.653, 8.236], [5.673, 10.905, 5.62], [4.976, 4.153, 10.511], [7.786, 4.348, 4.286], [6.816, 6.623, 3.118], [4.246, 1.596, 6.481], [5.857, 1.077, 9.903], [9.379, 6.181, 3.473], [10.612, 8.168, 10.416], [10.053, 10.229, 9.359], [9.133, 8.396, 7.008], [6.61, 2.06, 5.288], [4.781, 7.78, 2.02], [6.953, 1.758, 0.647], [1.797, 3.615, 2.741], [10.534, 1.394, 8.534], [2.447, 3.125, 6.429], [2.839, 8.99, 9.014], [6.515, 8.623, 6.848], [8.379, 8.762, 10.29]], "Si": [[5.756, 1.057, 6.263], [6.837, 3.65, 5.422], [9.48, 0.188, 8.528], [1.046, 0.424, 11.289], [9.326, 9.719, 6.058], [0.406, 3.678, 3.545], [2.219, 3.856, 7.858], [10.759, 10.635, 2.101], [2.541, 9.377, 10.542], [6.441, 9.514, 5.479], [3.349, 3.695, 3.385], [7.744, 7.559, 6.935], [1.849, 8.58, 7.786], [11.216, 2.542, 9.469], [7.906, 5.979, 4.134], [11.238, 6.951, 9.535], [6.023, 8.105, 2.931], [0.969, 10.008, 5.419], [8.418, 5.8, 9.337]], "Sr": [[2.376, 8.061, 2.669], [2.87, 3.307, 0.217], [5.332, 5.593, 1.032], [9.136, 2.287, 1.014]]}}, "run_times": ["melt and quench on the learned potential PET-MAD-S 1.6 (with VASP's single points, to correct its pressure), 6 runs (97 to 103 atoms): 4,350 to 5,106 s each on 4 vCPUs (Intel Xeon).", "r²SCAN+rVV10 relaxation in VASP, 6 runs (97 to 103 atoms): 294 to 1,303 s each on 16 vCPUs (AMD EPYC, Intel Xeon).", "r²SCAN response to a field in VASP, 4 runs (97 to 100 atoms): 801 to 1,680 s each on 16 vCPUs (AMD EPYC, Intel Xeon).", "r²SCAN+rVV10 force constants in VASP, 4 runs (97 to 100 atoms): 436 to 774 s each on 16 vCPUs (AMD EPYC, Intel Xeon).", "r²SCAN+rVV10 elastic constants in VASP, 6 runs (97 to 103 atoms): 683 to 1,530 s each on 16 vCPUs (AMD EPYC, Intel Xeon).", "HSE06 levels in VASP, 4 runs (97 to 100 atoms): 129 to 212 s each on 16 vCPUs (AMD EPYC).", "r²SCAN optical spectrum in VASP, 4 runs (97 to 100 atoms): 454 to 881 s each on 16 vCPUs (AMD EPYC, Intel Xeon).", "r²SCAN response to a field in VASP (again, by damped steps, as the Born charges had missed their sum rule), 2 runs (97 atoms): 1,309 to 3,187 s each on 16 vCPUs (AMD EPYC)."]}